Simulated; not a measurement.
{"formula": "Na2Si2O5", "space_group": "P2_1/c", "property": "electric field gradients and quadrupole couplings", "method": {"name": "r²SCAN", "program": "dft", "known_error": "In our tests on 74 crystals, 83 quadrupole couplings of various elements lay typically 10% from the measured ones, and within 25% four times in five, though small ones can be far off."}, "notes": ["The gradients are for atoms at rest. Vzz is the tensor's principal value of largest size. A coupling is the size of eQVzz/h, for the isotope's tabulated quadrupole moment Q (Stone, IAEA, INDC(NDS)-0833, 2021). A site's number counts its element's sites in the structure's order.", "The remaining notes are on the crystal's structure and ground state.", "The gap in r²SCAN is typically 20 to 30% too narrow, by our tests."], "caution": "Some of these results are doubtful; see the notes after them.", "values": {"sites": {"Na1": {"Vzz_1e21_V_per_m2": -0.93, "asymmetry": 0.81, "Vzz_axis": "at 25° to its shortest bond (to O)", "isotope": "23Na", "quadrupole_coupling_size_MHz": 2.35, "highest_NQR_line_MHz": 1.3}, "Na2": {"Vzz_1e21_V_per_m2": 0.82, "asymmetry": 0.64, "Vzz_axis": "at 82° to its shortest bond (to O)", "isotope": "23Na", "quadrupole_coupling_size_MHz": 2.07, "highest_NQR_line_MHz": 1.11}, "Si1": {"Vzz_1e21_V_per_m2": -3.48, "asymmetry": 0.16}, "Si2": {"Vzz_1e21_V_per_m2": -3.88, "asymmetry": 0.05}, "O1": {"Vzz_1e21_V_per_m2": 8.09, "asymmetry": 0.43, "isotope": "17O", "quadrupole_coupling_size_MHz": 5.0, "highest_NQR_line_MHz": 1.45}, "O2": {"Vzz_1e21_V_per_m2": 4.34, "asymmetry": 0.15, "isotope": "17O", "quadrupole_coupling_size_MHz": 2.69, "highest_NQR_line_MHz": 0.802}, "O3": {"Vzz_1e21_V_per_m2": 8.0, "asymmetry": 0.43, "isotope": "17O", "quadrupole_coupling_size_MHz": 4.95, "highest_NQR_line_MHz": 1.44}, "O4": {"Vzz_1e21_V_per_m2": 3.92, "asymmetry": 0.06, "isotope": "17O", "quadrupole_coupling_size_MHz": 2.43, "highest_NQR_line_MHz": 0.728}, "O5": {"Vzz_1e21_V_per_m2": 7.96, "asymmetry": 0.35, "isotope": "17O", "quadrupole_coupling_size_MHz": 4.93, "highest_NQR_line_MHz": 1.45}}}, "structure": {"cell": {"a": 8.109, "b": 4.835, "c": 12.255, "beta": 104.01}, "sites": [["Na", "4e", 0.1204, 0.2467, 0.0565], ["Na", "4e", 0.363, 0.7246, 0.5275], ["Si", "4e", 0.0975, 0.7031, 0.2232], ["Si", "4e", 0.4728, 0.6817, 0.8183], ["O", "4e", 0.0485, 0.1252, 0.7326], ["O", "4e", 0.1103, 0.7323, 0.5986], ["O", "4e", 0.2743, 0.7457, 0.8202], ["O", "4e", 0.4055, 0.244, 0.5629], ["O", "4e", 0.4837, 0.1469, 0.2865]], "relaxed_in": "r²SCAN", "starting_structure": "a measured one from the Crystallography Open Database"}, "ground_state": {"method": "r²SCAN", "program": "dft", "energy_above_hull_meV_per_atom": 0, "magnetic_order": "none"}, "notes_on_the_results": {"notes": ["Where the asymmetry is near 1, Vzz's sign and axis say little."]}, "run_times": {"this_property": ["r²SCAN single point with electric field gradients (36 atoms, 96 k-points): 11 s on 16 vCPUs (AMD EPYC)."]}}